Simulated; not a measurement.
{"formula": "KLiFeCl5", "space_group": "C2/c", "property": "relaxed structure and formation energy", "method": {"name": "r²SCAN+U+rVV10 (U = 2.5 eV on Fe)", "program": "dft", "known_error": "On oxides and halides with a U in our tests, it missed measured formation enthalpies by 0.03 eV per atom and volumes by 2% on average. Its competing phases and elements may have used any of our builds. Put on one zero, their energies agreed within 0.13 meV per atom in nine of ten, but about one magnetic run in fifty ended in another state."}, "notes": ["A learned potential took the relaxation's first steps, and DFT finished it. No distortion of lower symmetry was looked for, except any that an order of spins or orbitals brings, so the crystal may be unstable against one.", "The hull is built from a list of measured and predicted phases of these elements, in the same method. Most of those were relaxed by a learned potential and then loosely by DFT, which in a few left the potential's cell as it was.", "The energies of the metals with a U, and of O₂, F₂ and Cl₂, each have a shift that is fitted to measured formation enthalpies.", "A label such as Cl1 counts that element's sites, in the structure's order.", "The formation energy is relative to bcc K, bcc Li, Fe's fitted energy and Cl₂'s fitted energy.", "Our list of phases has no other structure of this formula, so none was compared.", "Its gap is called direct or indirect in the zone of the magnetic cell, which is twice as large as the crystal's primitive cell and folds its bands.", "In our tests on five chlorides and bromides, the gap in r²SCAN with a U was up to 1.5 eV too narrow.", "r²SCAN+U+rVV10 can choose the wrong magnetic order, or give one to a crystal that really has none."], "structure": {"cell": {"a": 8.886, "b": 11.503, "c": 8.578, "beta": 110.11}, "sites": [["K", "4e", 0, 0.3299, 0.25], ["Li", "4a", 0, 0, 0], ["Fe", "4e", 0, 0.6756, 0.25], ["Cl", "4e", 0, 0.067, 0.25], ["Cl", "8f", 0.1265, 0.2144, 0.624], ["Cl", "8f", 0.1686, 0.434, 0.9447]], "relaxed_in": "r²SCAN+U+rVV10 (U = 2.5 eV on Fe)", "before_relaxation": {"source": "a calculated one from the Alexandria database", "space_group": "C2/c", "cell": {"a": 9.354, "b": 11.892, "c": 8.721, "beta": 109.45}, "sites": [["K", "4e", 0, 0.3232, 0.25], ["Li", "4a", 0, 0, 0], ["Fe", "4e", 0, 0.6722, 0.25], ["Cl", "4e", 0, 0.0639, 0.25], ["Cl", "8f", 0.1213, 0.2197, 0.6267], ["Cl", "8f", 0.1606, 0.4355, 0.9347]]}}, "values": {"formation_energy_eV_per_atom": -1.585, "energy_above_hull_meV_per_atom": 51, "band_gap_eV": 2.06, "gap_is_direct": true, "least_direct_gap_eV": 2.06, "density_g_per_cm3": 2.25, "volume_Å3_per_atom": 25.73, "magnetic_order": "antiferromagnetic", "kind_of_order_is_decided_in_this_method": true, "net_moment_μB_per_formula_unit": 0.0, "dimensions_of_bonding": 3, "is_polar": false, "nearest_neighbours_Å": {"Fe–Cl": 2.21, "Li–Cl": 2.28, "K–Cl": 3.02}, "neighbours": {"K": "9 Cl at 3.02 to 3.64 Å", "Li": "6 Cl (2 at 2.28, 2 at 2.77 and 2 at 2.92 Å, the nearest two 180° apart) [LiCl₆ octahedron, uneven bonds, angles 85 to 95°]", "Fe": "4 Cl at 2.21 Å [FeCl₄ tetrahedron]", "Cl1": "2 Li at 2.28 Å (140° apart) and 1 K at 3.02 Å", "Cl2": "1 Fe at 2.21 Å, 1 Li at 2.77 Å and 2 K at 3.16 and 3.29 Å", "Cl3": "1 Fe at 2.21 Å, 1 Li at 2.92 Å and 2 K at 3.27 and 3.64 Å"}, "shortest_distances_of_other_pairs_Å": {"K–Fe": 3.98}, "lowest_mixture_of_other_formulas": [{"formula": "KFeCl4", "space_group": "P2_1/c", "share_of_atoms": 0.75, "formation_energy_eV_per_atom": -1.492, "structure_is_from": "the Materials Project"}, {"formula": "LiCl", "space_group": "Fm-3m", "share_of_atoms": 0.25, "formation_energy_eV_per_atom": -2.07, "structure_is_from": "the Materials Project"}], "energy_above_that_mixture_meV_per_atom": 51}, "notes_on_the_results": {"notes": ["Through its 6 Cl, Li shares corners with 2 Li (Li–Cl–Li 140°) and 4 Fe. Through its 4 Cl, Fe shares corners with 4 Li. That count leaves out K.", "Occupations of the d shells' natural orbitals, out of 1 for each spin, with U = 2.5 eV on Fe: Fe, majority 1.00 × 5 and minority 0.25, 0.24 × 2, 0.12 × 2."]}, "run_times": {"relaxation_and_ground_state": ["The learned potential PET-OMat, first guess at the structure, which DFT may not use (16 atoms): 9 s on 4 vCPUs (AMD EPYC).", "r²SCAN+U+rVV10 single point, 14 runs (spin-polarised): from 7 s (16 atoms, 36 k-points, light settings) to 32 s (32 atoms, 48 k-points) on 16 vCPUs (Intel Xeon), summing to 3.7 min.", "r²SCAN+U+rVV10 single point, 5 runs (16 atoms, 24 k-points): from 16 s (light settings) to 24 s (spin-polarised, light settings) on 4 vCPUs (Intel Xeon), summing to 91 s.", "r²SCAN+U+rVV10 relaxation (16 atoms, 3×3×3 k-mesh, spin-polarised, 6 steps): 17 s on 16 vCPUs (Intel Xeon).", "r²SCAN+U+rVV10 single point with band energies, 2 runs (32 atoms, 48 k-points, spin-polarised): 50 s (bands at 20 k-points) and 2.2 min (bands at 62 k-points) on 16 vCPUs (Intel Xeon).", "Together these used 2.0 vCPU-hours."]}}